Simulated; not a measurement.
{"formula": "SbOF3", "space_group": "Immm", "property": "Mössbauer parameters", "of": {"nucleus": "121Sb"}, "method": {"name": "r²SCAN+rVV10", "program": "dft", "known_error": "In our tests its isomer shifts missed 16 measured ones by 0.5 mm/s on average, and its quadrupole couplings missed 83 measured ones of various elements, three of them Sb's, by 10% in the median."}, "notes": ["The parameters are for atoms at rest. Velocities are for the γ ray of 37.13 keV. The coupling is eQVzz, for the ground level's tabulated quadrupole moment Q of −543 mb (Stone, IAEA, INDC(NDS)-0833, 2021).", "The isomer shift is against InSb, from the density at the nucleus by a straight line that is fitted to the measured shifts of 16 sites. In our tests that line put InSb itself at +0.47 mm/s, and not at zero. How well it ranks similar crystals hasn't been tested.", "Spin–orbit coupling is left out, which can move the gradients at and beside Sb. In our tests it moved some heavy elements' by next to nothing, and Bi's in Bi₂Se₃ by over half.", "The remaining notes are on the crystal's structure and ground state.", "The gap of a halide in r²SCAN+rVV10 is typically 25 to 35% too narrow, by our tests."], "caution": "The crystal's structure or ground state is in some doubt; see the notes after the results.", "values": {"sites": {"Sb": {"isomer_shift_mm_per_s": 9.63, "quadrupole_coupling_mm_per_s": -14.7, "Vzz_1e21_V_per_m2": 33.5, "asymmetry": 0.15, "Vzz_axis": "along b (towards a neighbouring F)"}}}, "structure": {"cell": {"a": 3.748, "b": 4.066, "c": 8.143}, "sites": [["Sb", "2a", 0, 0, 0], ["O", "2b", 0, 0.5, 0.5], ["F", "2d", 0.5, 0, 0.5], ["F", "4i", 0, 0, 0.2293]], "relaxed_in": "r²SCAN+rVV10", "starting_structure": "a calculated one from the Materials Project"}, "ground_state": {"method": "r²SCAN+rVV10", "program": "dft", "energy_above_hull_meV_per_atom": 37, "magnetic_order": "none"}, "notes_on_the_results": {"notes": ["By Löwdin's projections, Sb's valence shell holds 0.89 s and 1.53 p electrons, of which the p orbital along the axis of Vzz holds 0.49 electrons, and the two across it 0.52 each on average. These counts move charge from anions to cations, so they compare only between sites with like neighbours, and to about 0.03 electron. In our tests an imbalance of under 0.2 electron followed the gradient poorly. In a few test crystals an s electron was worth about −19 mm/s of shift, and a p electron +1.", "The remaining notes are on the crystal's structure and ground state.", "Another structure of this formula, one built by analogy with a form of IOF₃, in space group P2_12_12_1, whose strongest bonds, judged by their lengths, form a three-dimensional network, lies 31 meV per atom below the crystal."]}, "run_times": {"this_property": ["r²SCAN+rVV10 single point with electric field gradients (5 atoms, 600 k-points): 6 s on 4 vCPUs (Intel Xeon).", "r²SCAN+rVV10 single point (5 atoms, 600 k-points): 9 s on 4 vCPUs (Intel Xeon).", "Together these used 60 vCPU-seconds."]}}